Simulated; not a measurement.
{"step": "Co(CH2CHCH2)* → Co* + CH2CHCH2*", "face": "CoAl(110)", "about": "Part of a network of reactions for the thermal atomic layer deposition of CoAl on itself. The slab was cut from the crystal at rev-vdW-DF2's lattice (a = 2.839 Å), and is 6.2 Å thick, with its lowest 50% of atoms held and Al and Co outermost. It's the face that NiAl and RhAl have lowest in rev-vdW-DF2, and its surface energy is 5% above that of CoAl's own lowest, (210), at the middle of the film's range of chemical potentials. In rev-vdW-DF2's tests of this slab with Cl, CO and an adatom, a finer k-mesh than the energies' moved an energy of adsorption by up to 0.02 eV (0.8%), a wider cell (where the site was the same) by 0.006 eV (0.3%), and more held layers by 0.04 eV (1.9%), where the percentages are of those energies' mean size. The clean slab has no moment in rev-vdW-DF2, but r²SCAN+rVV10 has a magnetic state that is 41 meV an atom lower, which isn't used.", "method": "Plane-wave PAW DFT in our DFT code. rev-vdW-DF2 made the structures and vibrations, from starts that learned potentials proposed, and r²SCAN+rVV10, optB88-vdW and RPBE are single points on those structures. optB88-vdW is close kin to rev-vdW-DF2, so their agreement shows little, and RPBE has no dispersion, so it binds large fragments too weakly. A star marks what is adsorbed. Each fragment is alone in its cell on a clean face, where a film that grows is crowded and rough. Energies are electronic, with no zero-point energy unless they say so. The slab is Al32Co32, with its lowest 32 atoms held, in a cell of 0.91 nm² by 22.5 Å, with a dipole correction. Its k-mesh is 2×2 shifted for structures and 3×3 shifted for energies, which are extrapolated from a Gaussian smearing of 0.2 eV. Each energy had a search for lower electronic states. rev-vdW-DF2's also tested for a magnet, and the other methods have spin only where it found one. Wavenumbers are with the slab held still, so by the reduced mass the stretch of a bond to one of its atoms is too low, by up to about half where that atom is much the lighter. Reactants and products are each at their lowest found, and apart, from runs that aren't among those timed here. Atoms count as bonded within 1.22 times the sum of their covalent radii plus 0.1 Å, and hollows of different stacking aren't told apart.", "search": "The learned potential PET-MAD began 32 scans, and refined the lowest, which it also tried at 24 other places. Another learned potential climbed from 32 copies of the lowest tops. DFT tried 4 of the lowest paths, and a lower one may exist. Moves between sites and conformers are taken to be faster than the step. One calculator jumped between all these structures, which is the likely cause of any warning on its trajectory's energy.", "known_errors": ["Against 15 barriers of small molecules on Ru, Rh, Ir and NiAl, derived from measurements (three are those of functionals that match molecular beams, one of them RPBE), the mean absolute error was 0.41 eV (46% of the mean size) in rev-vdW-DF2, 0.50 (55%) in r²SCAN+rVV10, 0.35 (39%) in optB88-vdW and 0.16 (18%) in RPBE. On average rev-vdW-DF2 put the 7 from the gas 0.56 eV (77%) too low, the 5 splittings on the surface 0.29 eV (31%) too low and the 3 recombinations 0.28 eV (22%) too high. In rev-vdW-DF2, 29 differences between them of over 0.2 eV (0.87 on average) were 58% off, and 86% had the right sign. So rev-vdW-DF2 missed our pass mark (0.2 eV and 25%, with differences under 50% off and 85% right in sign). RPBE met it. Trends between faces are barely tested. No measured case had a halogen, a precursor or a large ligand, or was on Mo or a silicide.", "In all 26 whole reactions that were checked against tabulated enthalpies (of metal halides, carbonyls and RuO₄), all four methods put the way from the gaseous precursor to the film too far uphill, by a mean 1.6 to 1.9 eV a molecule (47% to 57% of the mean size). Their spread doesn't show this error, and how it's shared among the steps is unknown.", "A random 162 steps were searched again on PET-MAD alone, about three times as hard and from another seed. In rev-vdW-DF2 its top was over 0.1 eV lower (about 14% of a typical barrier) in 24, and that much higher in 11. Only 10 of the lower ones were converged saddles that lead to the products, and those were at most 0.5 eV lower.", "As a test of the program alone, VASP made r²SCAN+rVV10 single points on the same structures for 1099 steps of smaller fragments without spin. Its barriers differed from our DFT code's by a mean 0.004 eV (0.6% of their mean size), and by at most 0.03."], "outcome": "The top is a saddle that was converged on DFT's forces, with a negative curvature along its mode. DFT relaxations from its two sides gave the structures before and after it. Those could stop at 0.05 eV/Å, so either may be a shelf and no true minimum.", "top_above_the_reactants_eV": {"rev-vdW-DF2": 0.65, "optB88-vdW": 0.74, "RPBE": 0.98}, "reaction_energy_eV": {"rev-vdW-DF2": -0.04, "optB88-vdW": 0.06, "RPBE": 0.22, "signs": "differ"}, "rates": {"about": "By transition-state theory, at kT/h over the highest in free energy of the top and the two sides, with no tunnelling, diffusion or count of equivalent paths. Where two fragments meet, a constant is per site, and is to be multiplied by both coverages. The adsorbate's atoms vibrate harmonically on a rigid slab, with imaginary modes and those under 50 cm⁻¹ raised to that, which understates the entropy of what is loosely bound.", "°C": [200, 300, 400], "forward": {"rev-vdW-DF2_zero_point_change_to_the_top_eV": -0.04, "rev-vdW-DF2_prefactor_over_the_top_at_300_°C_per_s": "7.4e+11", "log10_rate_constant_per_s": {"rev-vdW-DF2": [5.4, 6.5, 7.3], "r²SCAN+rVV10": [4.1, 5.5, 6.4], "optB88-vdW": [4.4, 5.7, 6.6], "RPBE": [1.8, 3.6, 4.8], "range": [3.6, 2.9, 2.5], "range_without_RPBE": [1.3, 1.0, 0.9]}}, "backward": {"rev-vdW-DF2_zero_point_change_to_the_top_eV": -0.02, "rev-vdW-DF2_prefactor_over_the_top_at_300_°C_per_s": "2.4e+12", "log10_rate_constant_per_s": {"rev-vdW-DF2": [5.3, 6.5, 7.4], "r²SCAN+rVV10": [5.9, 7.1, 7.9], "optB88-vdW": [5.3, 6.5, 7.4], "RPBE": [4.5, 5.9, 6.9], "range": [1.4, 1.2, 1.0], "range_without_RPBE": [0.6, 0.6, 0.5]}}}, "in_rev-vdW-DF2": {"apart": {"Co(CH2CHCH2)*": "Co to 2 Al and 2 Co", "Co*": "Co to 2 Al and 2 Co", "CH2CHCH2*": "C to 1 Co (×3)"}, "along_the_path": {"before": {"eV_against_the_top_on_the_structures_mesh": -0.47, "parting_Co1–C2_Å": 2.15, "bonded": "Co to 2 Al and 2 Co; C to 1 Co (×3)"}, "top": {"eV_against_the_top_on_the_structures_mesh": 0.0, "parting_Co1–C2_Å": 3.25, "bonded": "Co to 2 Al and 2 Co; C to 1 Al and 1 Co (×2); C to 1 Co"}, "after": {"eV_against_the_top_on_the_structures_mesh": -0.62, "parting_Co1–C2_Å": 4.24, "bonded": "Co to 2 Al and 2 Co; C to 1 Co (×3)"}}, "at_the_top": {"bonds_to_the_slab_Å": {"Co1–Co(s)": [2.16, 2.29], "Co1–Al(s)": [2.53, 2.56], "C2–Co(s)": [2.35], "C2–Al(s)": [2.35], "C5–Co(s)": [1.99], "C7–Co(s)": [2.12], "C7–Al(s)": [2.46]}, "own_bonds_Å": {"C2–H3": 1.1, "C2–H4": 1.1, "C2–C5": 1.45, "C5–H6": 1.1, "C5–C7": 1.43, "C7–H8": 1.1, "C7–H9": 1.1}, "bader_charge_e": -1.17, "bader_charges_e": {"Co1": -0.45, "C2": -0.41, "H3": 0.02, "H4": 0.03, "C5": -0.13, "H6": 0.02, "C7": -0.31, "H8": 0.03, "H9": 0.03}, "work_function_eV": {"clean": 5.0, "with_it": 4.07}, "d_band_centre_of_the_bonded_atoms_when_clean_eV": -0.72, "moment_of_the_cell_μB": 3.71, "largest_move_of_a_slab_atom_Å": 0.28, "wavenumbers_cm-1": "62 93 96 140 150 217 252 321 387 506 618 761 859 894 942 957 987 1143 1183 1339 1384 1433 2902 2962 2966 2987 3039", "structure_Å": "Co1 0.00 0.00 1.50; C2 1.24 2.99 1.81; H3 0.23 3.27 2.17; H4 1.52 2.01 2.21; C5 2.21 4.06 1.97; H6 1.87 5.04 2.32; C7 3.62 3.77 1.93; H8 3.95 2.78 2.29; H9 4.28 4.58 2.26; Al(s) -1.58 1.34 0.00; Al(s) 1.77 -1.02 0.01; Co(s) -0.79 -1.09 -0.18; Co(s) 0.98 1.39 -0.03; Al(s) 0.03 3.69 -0.08; Co(s) 2.63 3.72 0.06; Al(s) 5.06 3.63 -0.06"}}, "doubts": ["Some of these results are doubtful; see the notes after them."], "notes_on_the_results": {"doubts": ["Co(CH2CHCH2)* has a moment, but r²SCAN+rVV10 would make the whole slab a magnet. So that method ran without spin, and its energy includes rev-vdW-DF2's change with spin, of -0.08 eV.", "Co(CH2CHCH2)* had the program's warning on its electronic state: lower energy magnetic state.", "Co* has a moment, but r²SCAN+rVV10 would make the whole slab a magnet. So that method ran without spin, and its energy includes rev-vdW-DF2's change with spin, of -0.68 eV.", "Co* has a moment in RPBE that differs from rev-vdW-DF2's by over 2 μB, so that energy may include the slab's own magnetism.", "Co* had the program's warning on its electronic state: unconfirmed state.", "On a rigid slab the saddle has no imaginary mode, so its lowest one is left out of the rates.", "The top has a moment, but r²SCAN+rVV10 would make the whole slab a magnet. So that method ran without spin, and its energy includes rev-vdW-DF2's change with spin, of -0.62 eV."]}, "run_times": ["a search for a fragment's poses with the learned potential PET-MAD (73 atoms): 535 s on 16 vCPUs (AMD EPYC).", "a search for a step's saddles with the learned potential PET-MAD (73 atoms): 1,101 s on 16 vCPUs (AMD EPYC).", "rev-vdW-DF2 search for a saddle and its ends in our DFT code, with the learned potential PET-MAD choosing the steps, 3 runs (73 atoms): 1,027 to 4,098 s each on 16 vCPUs (AMD EPYC).", "rev-vdW-DF2 relaxation of a slab in our DFT code (64 atoms): 17 s on 16 vCPUs (AMD EPYC).", "rev-vdW-DF2 single point on a slab in our DFT code, with a search for lower electronic states, 4 runs (64 to 73 atoms): 11 to 747 s each on 16 vCPUs (AMD EPYC).", "r²SCAN+rVV10 single point on a slab in our DFT code, with a search for lower electronic states, 2 runs (64 to 73 atoms): 62 to 109 s each on 16 vCPUs (AMD EPYC).", "optB88-vdW single point on a slab in our DFT code, with a search for lower electronic states, 2 runs (64 to 73 atoms): 23 to 630 s each on 16 vCPUs (AMD EPYC).", "RPBE single point on a slab in our DFT code, with a search for lower electronic states, 2 runs (64 to 73 atoms): 15 to 685 s each on 16 vCPUs (AMD EPYC).", "searches for saddles and their ends with a learned potential, and not DFT (73 atoms): 23 s on one shared H100.", "rev-vdW-DF2 relaxation of a held top in our DFT code, with the learned potential PET-MAD choosing the steps (73 atoms): 150 s on 16 vCPUs (AMD EPYC).", "rev-vdW-DF2 force constants of an adsorbate by finite differences in our DFT code, 2 runs (73 atoms): 441 to 643 s each on 16 vCPUs (AMD EPYC)."]}